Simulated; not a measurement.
{"property": "capture of carriers at a defect's level", "host": "α-quartz SiO₂", "formula": "SiO2", "space_group": "P3_221", "defect": "C on a site of Si next to Zr on a site of Si", "symbol": "C_Si–Zr_Si", "level": "(+1/0)", "series": ["Capture at the levels of C_Si–Zr_Si in α-quartz SiO₂", "Capture at the (+1/0) level of C_Si in α-quartz SiO₂, alone and with a neighbouring defect", "Capture at the (+1/0) level of Zr_Si in α-quartz SiO₂, alone and with a neighbouring defect"], "method": "Every value is calculated by DFT, and not measured, in our plane-wave PAW DFT code. Each is under its method's name: the screened hybrid HSE06; DD-r²SCAN, which is r²SCAN with a share of 1/ε∞ = 0.417 of unscreened exact exchange; the middle-range hybrid HISS; or plain r²SCAN, whose gap is too narrow. The cell has 144 sites, on r²SCAN's lattice, with one mean-value k-point and smooth cutoffs centred on 510 eV (HSE06 and HISS) and 540 eV (DD-r²SCAN and r²SCAN). Each charge's start came from a search of many sites, shapes and spins in r²SCAN and HSE06, on an earlier build. HSE06 relaxed those starts. To find two states that a downhill path joins, one charge's structure is then given the other charge and relaxed. Each method relaxed both states at those spins, and followed each along the line through the minima, with closed shells kept unpolarised. Lower electronic states were searched for at both minima's structures, and not at the other points. The points take a looser SCF tolerance than the default, which moved a test's energy by under 0.2 meV. Where the carrier leaves its orbital on the defect, the difference of the two curves is extended as a straight line. Levels have Kumagai and Oba's correction (Phys. Rev. B 89, 195205), and count from that method's own band edges. The ions beyond the cell are added, as a second vibration that a point charge displaces, to the relaxation energies, Huang–Rhys factors, light, barriers and cross-sections. Cross-sections follow Alkauskas, Yan and Van de Walle (Phys. Rev. B 90, 075202), on each method's anharmonic curves. All take HSE06's electron–phonon coupling with the bands within 26 meV of the edge, uncorrected for the cell's charge, and a point charge's Sommerfeld factor at HSE06's harmonic mean mass. That analysis is by our own code. There is no spin–orbit coupling, dispersion term, vibrational entropy or narrowing of the gap by vibrations.", "lab_check": {"result": "This kind missed most of the marks that were set before it was compared with measurements. Only its levels passed. The figures are HSE06's, mostly for Si, Ge and GaN, and no gate oxide or silicon nitride was checked.", "levels": "Passed in HSE06 and DD-r²SCAN, and missed in the other two. 55 of 57 were found, and missed by 0.13 eV on average (10% of the gap), and by up to 0.67. DD-r²SCAN's missed by 0.13, HISS's by 0.18 and r²SCAN's by 0.28. Differences within a host missed by 0.14 eV, which is 90% of their mean size, though those over 0.2 eV had the right sign in 93% of pairs. The only three in oxides (Ga₂O₃ and ZnO) were all about 0.4 eV too shallow (34 to 71% of their depth). HSE06's gaps of GaN and AlN are 8% too narrow, and the other hybrids' 5 to 16% too wide. Oxides' gaps may be further off.", "relaxation_energies": "Missed. 20 were too large by 0.17 eV on average (53% of the measured mean), as an offset and not a factor, and the other hybrids' were larger still. In GaN about 0.07 eV of that comes from how the measured ones are defined. Changes within a host were good to 28%, and those over 0.1 eV had the right sign in 96% of pairs. Ten phonon energies were 37% too low, largely as they leave out the ions beyond the cell.", "light": "Missed. All 16 energies were too low, by 0.45 eV on average (17%; DD-r²SCAN's missed by 12% and HISS's by 11%) and by up to 1.3 in ZnO, though changes over 0.2 eV within a host all had the right sign. Ten widths in GaN were within 11% on average, but their order was unreliable.", "cross_sections": "Missed badly. 30 of 44 got a value. The 16 that release under three times their relaxation energy were off by a median factor of 10, and by up to 10⁵. The other 14 were off by a median factor of about 6,000, and by up to 10¹⁰ or more, nearly all too low, as were all 7 at attractive centres.", "barriers": "Missed. The cross-sections' own had a value for only 11, which missed by 0.02 eV on average, or as much as their size. Of the 16 classical barriers on the curves, 8 were under 0.1 eV, and the rest were 0.12 to 2.3 eV. So a high barrier or a small cross-section here doesn't show that the real capture is slow."}, "known_error": "A random sample, of 69 levels of 25 defects, was repeated in HSE06 in a cell about twice as large, at one k-point. In gaps over 2 eV the levels moved by 0.3% of the gap on average, the relaxation energies by 1.5% of their mean and the barriers by 5% of theirs. In narrower gaps those were 1.3%, 7% and 27%, the last mostly in a few cases. Cross-sections typically moved under twofold, but at worst by over 10⁵ (in Ge). By the later, fuller set of those repeats, about one in nine distances between the minima, and one in seven Huang–Rhys factors, moved by 10% or more. Searching 26 crossings in all coordinates changed their barriers by about 20% of their mean, and lowered 5 by over 0.1 eV. In a small cell, VASP's HSE06 repeated 172 sums of the two relaxation energies to 0.3% of their mean in the wider gaps, and to 0.5% in the narrower. In one more it ended in another electronic state, and was 55% higher. A barrier that rests on an extended curve is rough. Searching 61 defects again, with three times the random moves, found a lower state at 7 of their 183 stable charges (4%).", "definitions": "Q is the mass-weighted distance along the straight line from the higher charge's minimum (x = 0) to the lower's (x = 1). A charge's relaxation energy is its energy at the other's structure above its own minimum. Its phonon energy is from the cell's curvature along Q about that minimum, and its Huang–Rhys factor counts the phonons in its relaxation. A barrier on the curves is the least classical energy at which the two states meet, with the carrier at its band's edge. Tunnelling or a crossing off the line can make a real activation energy far lower, and a repulsive centre's field adds to it. Marcus's is (released − λ)²/4λ, for the mean relaxation energy λ, where the two are within twofold. A capture is inverted if it releases more than the final charge's relaxation energy. Light's energies are vertical ones, between the level and that band's edge. They're given where they lie in the gap and both charges keep the carrier on the defect, and don't show that it glows. A width is at half height, for a Gaussian. It takes one vibration along the line for all those in the cell, and so is narrower than they would give wherever soft and stiff ones both take part. A cross-section is for direct capture by many phonons alone, into one final structure, and is the coefficient over √(3kT/m), with the density-of-states mass. It leaves out capture through excited or hydrogen-like states, other vibrations, Auger capture and light, so a real one can be far larger. The carrier is taken to be in its band, though many oxides trap holes by themselves. A host's atom between the sites, with an empty site beside it, has sometimes just swung aside by about 1 Å, with its bonds whole. A small v is a vacancy.", "notes_with_values_in_HSE06_unless_they_name_another_method": ["Some of these results are doubtful; see the notes after them."], "band_gap_eV": {"HSE06": 7.82, "DD-r²SCAN": 10.58, "HISS": 8.97, "r²SCAN": 6.61}, "level_above_valence_band_eV": {"HSE06": 1.23, "DD-r²SCAN": 3.02, "HISS": 1.85, "r²SCAN": 0.39}, "distance_between_the_minima_u½Å": {"HSE06": 6.95, "DD-r²SCAN": 7.27, "HISS": 7.05, "r²SCAN": 5.97}, "longest_move_of_an_atom_Å": {"HSE06": 0.45, "DD-r²SCAN": 0.46, "HISS": 0.45, "r²SCAN": 0.39}, "part_of_each_relaxation_energy_from_ions_beyond_the_cell_eV": 0.33, "states": [{"charge": 1, "net_spin_μB": 1, "structure_in_HSE06": "One Zr lies 0.36 Å from a 4-fold site of Si, with 4 O at 1.90 to 2.08 Å. One C lies 0.96 Å from a 4-fold site of Si, with 3 O at 1.24 to 1.29 Å. Those two atoms are 3.13 Å apart.", "relaxation_is_a_rough_one_from_an_extended_curve_in": "HSE06 and r²SCAN", "relaxation_energy_eV": {"HSE06": 1.7, "DD-r²SCAN": 2.06, "HISS": 1.96, "r²SCAN": 1.31}, "phonon_energy_meV": {"HSE06": 15, "DD-r²SCAN": 15, "HISS": 15, "r²SCAN": 15}, "Huang_Rhys_factor": {"HSE06": 97.0, "DD-r²SCAN": 120.0, "HISS": 110.0, "r²SCAN": 67.0}}, {"charge": 0, "net_spin_μB": 0, "structure_in_HSE06": "One Zr lies 0.69 Å from a 4-fold site of Si, with 5 O at 1.91 to 2.15 Å. One C lies between the sites, with 3 O at 1.24 to 1.30 Å. A 4-fold site of Si is empty, 2.44 Å from the Zr and 1.03 Å from the C. Those two atoms are 2.98 Å apart.", "relaxation_energy_eV": {"HSE06": 2.14, "DD-r²SCAN": 2.3, "HISS": 2.27, "r²SCAN": 1.92}, "phonon_energy_meV": {"HSE06": 28, "DD-r²SCAN": 28, "HISS": 28, "r²SCAN": 28}, "Huang_Rhys_factor": {"HSE06": 68.0, "DD-r²SCAN": 74.0, "HISS": 72.0, "r²SCAN": 60.0}}], "electron_capture": {"reaction": "C_Si–Zr_Si(+1) + e⁻ → C_Si–Zr_Si(0)", "centre": "attractive", "energy_released_eV": {"HSE06": 6.59, "DD-r²SCAN": 7.56, "HISS": 7.13, "r²SCAN": 6.21}, "barrier_rests_on_an_extended_curve_in": "DD-r²SCAN and HISS", "barrier_on_the_curves_eV": {"HSE06": "over 2.5", "DD-r²SCAN": "over 2.5", "HISS": "over 2.5", "r²SCAN": "over 2.5"}, "Marcus's_barrier_eV": {"HSE06": "over 2.5", "DD-r²SCAN": "over 2.5", "HISS": "over 2.5", "r²SCAN": "over 2.5"}, "emitted_light_eV": {"HSE06": 4.45, "DD-r²SCAN": 5.25, "HISS": 4.85, "r²SCAN": 4.3}, "its_width_at_0_K_eV": {"HSE06": 0.59, "DD-r²SCAN": 0.59, "HISS": 0.6, "r²SCAN": 0.6}, "absorbed_light_that_frees_the_carrier_eV": {"DD-r²SCAN": 9.62}, "doubts_on_the_cross_section": "In HSE06 the capture releases over three times its relaxation energy, where one vibration gives far too little, and other routes usually take over. An attractive centre often captures much faster through its hydrogen-like states.", "direct_multiphonon_cross_section_at_300_K_cm²": {"HSE06": "under 1e-24", "DD-r²SCAN": "under 1e-24", "HISS": "under 1e-24", "r²SCAN": "under 1e-24"}, "in_HSE06": {"coupling_eV_per_u½Å": 0.0084, "coupling_taken_at": "C_Si–Zr_Si(+1)", "Sommerfeld_factor_at_300_K": 25.0}}, "hole_capture": {"reaction": "C_Si–Zr_Si(0) + h⁺ → C_Si–Zr_Si(+1)", "centre": "neutral", "energy_released_eV": {"HSE06": 1.23, "DD-r²SCAN": 3.02, "HISS": 1.85, "r²SCAN": 0.39}, "barrier_rests_on_an_extended_curve_in": "HSE06, DD-r²SCAN and r²SCAN", "barrier_on_the_curves_eV": {"HSE06": 0.05, "HISS": 0.0}, "Marcus's_barrier_eV": {"HSE06": 0.06, "DD-r²SCAN": 0.08, "HISS": 0.01, "r²SCAN": 0.23}, "emitted_light_eV": {"DD-r²SCAN": 0.96}, "its_width_at_0_K_eV": {"DD-r²SCAN": 0.63}, "absorbed_light_that_frees_the_carrier_eV": {"HSE06": 3.37, "DD-r²SCAN": 5.33, "HISS": 4.12, "r²SCAN": 2.31}, "doubts_on_the_cross_section": "The coupling along the line is very weak, as it is where symmetry forbids it, so other vibrations, or a band just past the edge, may carry the capture.", "direct_multiphonon_cross_section_at_300_K_cm²": {"HSE06": 2.7e-16, "DD-r²SCAN": 2e-17, "HISS": 9.8e-16, "r²SCAN": 5e-19}, "its_range_among_the_hybrids_in_decades": 1.7, "in_HSE06": {"coupling_eV_per_u½Å": 0.0023, "coupling_taken_at": "C_Si–Zr_Si(+1)", "Sommerfeld_factor_at_300_K": 1.0, "coefficient_at_300_K_cm³_per_s": 1.5e-09, "cross_section_cm²": {"150 K": 2.8e-16, "450 K": 2.6e-16}, "its_activation_energy_near_300_K_eV": 0.0}}, "agreement_between_methods": {"the_level_lies": {"in the gap's lower half": "HSE06, DD-r²SCAN, HISS and r²SCAN"}, "the_lower_barrier_on_the_curves_is": {"the hole's": "HSE06, DD-r²SCAN, HISS and r²SCAN"}, "the_electron's_capture_is": {"inverted": "HSE06, DD-r²SCAN, HISS and r²SCAN"}, "the_hole's_capture_is": {"not inverted": "HSE06, HISS and r²SCAN", "inverted": "DD-r²SCAN"}, "range_of_λ_among_the_hybrids_as_percent_of_its_mean": 13}, "atoms_in_HSE06": {"orbital_that_takes_the_carrier": "By Löwdin's projections at x = 0.5 and one k-point, which can make like atoms differ, it has 80% on O7 (mostly p) and 8% on O9 (mostly p), and 1% on the half of the atoms that is furthest from the defect.", "bonds_and_near_distances_that_change_most_Å_from_+1_to_0": ["O7–Zr1 2.979 → 2.151", "O4–Zr1 1.902 → 2.021", "O7–Si1 1.674 → 1.604", "O1–Zr1 2.079 → 2.140", "Si1–O10 1.605 → 1.655", "Si1–O9 1.600 → 1.631"], "columns": "atom | place at x = 0, in Å from the defect's middle | move to x = 1, in Å | moments at x = 0 and 1, in μB | Bader charges likewise", "nearest_atoms": ["Zr1 | -1.40 0.17 0.68 | 0.13 0.29 -0.31 | 0.00 0.00 | 2.73 2.77", "C1 | 1.40 -0.17 -0.68 | 0.03 -0.07 -0.02 | 0.00 0.00 | 2.47 2.46", "O1 | 0.58 -0.28 0.25 | 0.04 -0.23 -0.05 | 0.00 0.00 | -1.31 -1.30", "O2 | 2.57 0.30 -0.48 | -0.01 0.01 0.04 | 0.00 0.00 | -1.40 -1.41", "O3 | 1.07 -0.56 -1.87 | 0.10 0.00 -0.06 | 0.01 0.00 | -1.41 -1.42", "O4 | -2.22 -1.29 1.56 | 0.11 0.24 -0.17 | 0.00 0.00 | -1.47 -1.53", "O5 | -1.44 1.46 2.08 | 0.08 0.08 -0.13 | 0.00 0.00 | -1.47 -1.48", "O6 | -2.70 0.77 -0.57 | -0.15 0.11 -0.05 | 0.00 0.00 | -1.47 -1.49", "O7 | -0.06 1.88 -1.36 | -0.22 -0.21 0.24 | 0.85 0.00 | -0.89 -1.56", "Si1 | -0.76 2.59 -2.71 | 0.04 -0.14 0.26 | 0.04 0.00 | 3.33 3.33", "O8 | -1.61 1.47 -3.45 | 0.02 0.01 0.03 | 0.02 0.00 | -1.66 -1.68", "O9 | -1.66 3.72 -2.02 | -0.01 -0.01 -0.03 | 0.06 0.00 | -1.64 -1.68", "O10 | 0.34 3.21 -3.71 | 0.12 -0.12 0.29 | 0.00 0.00 | -1.67 -1.67"]}, "curves_in_HSE06": {"columns": "x | Q in u½Å | the cell's energy in eV above its own minimum, of C_Si–Zr_Si(+1) | of C_Si–Zr_Si(0). Brackets mark a point that the curve leaves out, as one charge's electrons are changing their state there or before it, and a dash one that wasn't obtained.", "points": ["-1.28 | -8.92 | 2.622 | 6.974", "-0.98 | -6.80 | 1.427 | 5.309", "-0.67 | -4.68 | 0.629 | 3.963", "-0.35 | -2.40 | 0.154 | 2.801", "0.00 | 0.00 | 0.000 | 1.805", "0.25 | 1.74 | 0.074 | 1.185", "0.50 | 3.48 | 0.299 | 0.638", "0.75 | 5.22 | 0.704 | 0.201", "1.00 | 6.95 | (1.198) | 0.000", "1.22 | 8.51 | (1.445) | 0.275", "1.32 | 9.17 | – | 0.633", "1.44 | 10.04 | – | 1.455", "1.55 | 10.81 | – | 2.669"]}, "host_crystal": {"primitive_cell_Å": ["4.9192 0.0000 0.0000", "-2.4596 4.2602 0.0000", "0.0000 0.0000 5.4160"], "supercell_matrix": [[-2, 1, 0], [-2, -3, 0], [2, 1, 2]], "nearest_image_Å": 13, "means_over_directions_in_r²SCAN": {"optical_permittivity": 2.4, "static_permittivity": 4.5, "mean_longitudinal_optical_phonon_meV": 124}, "masses_of_one_band_and_valley_in_HSE06": {"electron": {"density_of_states": 0.49, "harmonic_mean": 0.49}, "hole": {"density_of_states": 4.2, "harmonic_mean": 3.0}}}, "notes_on_the_results": {"notes_with_values_in_HSE06_unless_they_name_another_method": ["This C_Si–Zr_Si(0) lies 0.06 eV above the lowest that was found at that charge. The level between the two charges' lowest states is at 1.17 eV from the valence band's edge.", "In C_Si–Zr_Si(0), C has left its site.", "A level that involves a strongly relaxed state can depend on the cell. "]}, "run_times": ["HSE06 relaxation and search for lower electronic states in our DFT code, 3 runs (144 atoms): 19 to 40 s each on one H100.", "HSE06 in our DFT code: both charges' relaxations, the points of both curves, and the searches for lower electronic states (144 atoms): 166 s on one H100.", "HSE06 relaxation of the perfect supercell, and band edges in the primitive cell, in our DFT code (144 atoms): 15 s on one H200.", "HSE06 electron–phonon couplings with the band edges in our DFT code (144 atoms): 92 s on one H100.", "DD-r²SCAN in our DFT code: both charges' relaxations, the points of both curves, and the searches for lower electronic states (144 atoms): 305 s on one H100.", "DD-r²SCAN relaxation of the perfect supercell, and band edges in the primitive cell, in our DFT code (144 atoms): 14 s on one H200.", "HISS in our DFT code: both charges' relaxations, the points of both curves, and the searches for lower electronic states (144 atoms): 250 s on one H100.", "HISS relaxation of the perfect supercell, and band edges in the primitive cell, in our DFT code (144 atoms): 24 s on one H200.", "r²SCAN in our DFT code: both charges' relaxations, the points of both curves, and the searches for lower electronic states (144 atoms): 584 s on 32 vCPUs (Intel Xeon 6975P-C).", "r²SCAN relaxation of the perfect supercell, and band edges in the primitive cell, in our DFT code (144 atoms): 10 s on 32 vCPUs (AMD EPYC)."]}